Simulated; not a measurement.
{"formula": "K2Cu2HgCl6", "space_group": "C2/m", "property": "refractive index and optical absorption", "method": {"name": "r²SCAN+rVV10 by independent particles, moved to HSE06's gap, without excitons, local fields, phonons or spin–orbit coupling", "program": "dft", "known_error": "In our tests on 54 crystals with direct gaps over 1.2 eV, it missed the refractive index measured below the gap by 3% on average, while Abbe numbers were about a quarter too high, and absorption near the edge was often only half the measured."}, "notes": ["The onsets share the error of HSE06's gap. In our tests on 80 compounds of Cu or Ag, HSE06 missed the measured gap by 0.35 eV on average, and was usually too narrow.", "The remaining notes are on the crystal's structure and ground state.", "r²SCAN binds monovalent Cu in halides too weakly against divalent Cu and the metal, by 0.3 to 0.5 eV for each Cu atom in our tests against measurement. So it makes the real CuCl, CuBr and CuI unstable, and halides with less Cu too stable.", "r²SCAN+rVV10 puts Cu's and Ag's filled d levels too high, so such a compound's gap is typically 1 to 2 eV too narrow, and can close."], "caution": "Some of these results are doubtful; see the notes after them.", "values": {"refractive_index_at_long_wavelengths": 1.99, "electronic_permittivity": 3.94, "refractive_index_at_589_nm": 2.3, "refractive_index_at_589_nm_by_polarisation": {"at 12° from c": 2.13, "at 18° from a": 2.35, "along b": 2.43}, "birefringence_at_long_wavelengths": 0.105, "birefringence_at_589_nm": 0.302, "abbe_number": null, "onset_of_direct_absorption_at_1_per_μm_eV": 1.96, "onset_above_band_gap_eV": 0.23, "onset_of_direct_absorption_at_10_per_μm_eV": 2.48, "direct_absorption_at_589_nm_per_μm": 3.4, "efficiency_of_an_ideal_solar_cell_0.5_μm_thick_by_direct_absorption_percent": 20.4}, "structure": {"cell": {"a": 12.635, "b": 7.162, "c": 7.16, "beta": 119.72}, "sites": [["K", "4i", 0.2326, 0, 0.7023], ["Cu", "4i", 0.4486, 0, 0.2922], ["Hg", "2a", 0, 0, 0], ["Cl", "4i", 0.2491, 0, 0.1468], ["Cl", "8j", 0.0574, 0.2494, 0.3084]], "relaxed_in": "r²SCAN+rVV10", "starting_structure": "a calculated one from the Alexandria database"}, "ground_state": {"method": "r²SCAN+rVV10", "program": "dft", "energy_above_hull_meV_per_atom": 53, "magnetic_order": "none"}, "notes_on_the_results": {"notes": ["Every transition is moved up by 1.08 eV, which makes the least direct gap 1.73 eV, as in HSE06. That is also its band gap.", "The transition across r²SCAN+rVV10's least direct gap, at Γ, is forbidden or nearly so: its Kane energy 2|p|²/m is under 0.01 eV. No transition at that point up to 3.0 eV higher has a mean Kane energy of 1 eV.", "Some polarisation reaches 1 per μm at 1.94 eV, and at 2.33 eV all of them do, a spread of 0.39 eV. The first polarisation lies along b and the last at 5° from c, 90° apart.", "Up to 9 eV, the mean ε₂, smoothed by 0.1 eV, has peaks of 3.1 at 3.2 eV and 2.1 at 5.5 eV.", "Light of 589 nm lies above the direct gap, so the index there is the real part of a complex one, which we haven't tested and which can change fast with the wavelength. The mean index rises by 0.0943 from 656 to 486 nm, for an Abbe number of 13.8, which doesn't count, since the crystal absorbs at or near those wavelengths.", "Sunlight (AM1.5G) offers 21.7 mA/cm² above the band gap of 1.73 eV, of which a film 500 nm thick on a mirror, with no reflection at its front, absorbs 15.6. With only the radiative loss of a perfect absorber with that gap, a film's efficiency would be 20.4%. That is as uncertain as the absorption near the edge.", "The shift exceeds the gap that it corrects, so the strength of the absorption near the edge is uncertain. If p, d or f levels of Hg form a band edge, spin–orbit coupling mixes them, which can brighten a weak or forbidden transition, though not one that parity forbids, and can shrink the spread between polarisations."]}, "run_times": {"this_property": ["HSE06 single point with band energies (11 atoms, 60 k-points, bands at 5 k-points): 36 s on 16 vCPUs (Intel Xeon).", "r²SCAN+rVV10 single point with independent-particle optics (11 atoms, 120 k-points, 60-point k-mesh for the optics, 111 bands, k·p interpolation between the k-points): 2.3 min on 4 vCPUs (Intel Xeon).", "r²SCAN+rVV10 single point with independent-particle optics (11 atoms, 120 k-points, 1 k-point for the optics, 17 empty bands): 16 s on 16 vCPUs (Intel Xeon).", "Together these used 23 vCPU-minutes."]}}